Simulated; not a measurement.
{"formula": "Sr2PtTiO6", "space_group": "I4/m", "property": "Seebeck coefficient against doping and temperature", "of": {"carriers": "electrons"}, "method": {"name": "Boltzmann equation at a constant relaxation time, on HSE06's bands with spin–orbit coupling, as our own script fitted them to its levels and r²SCAN's", "program": "The DFT code and BoltzTraP2 26.3.1", "known_error": "In our only tests with gaps over 1 eV in r²SCAN, on three oxides and TiCoSb, whose gaps reach 2.2 eV, it fell short of all 14 measured coefficients, typically by a third."}, "notes": ["BoltzTraP2 interpolated the bands from 447 k-points that symmetry leaves distinct, and misses further points near the edges by about 1 meV.", "Each mass is that of one parabolic band with as many electrons and the same conductivity or Seebeck coefficient.", "While one sign of carrier conducts, the coefficient depends on how the relaxation time changes with energy, and not on its length. The second set of values has scattering in proportion to the density of states, which in doped crystals missed measurements by more, nearly always falling short, and sometimes had the wrong sign.", "Doping only moves the Fermi level in the static crystal's bands, which is crude at 10²¹ per cm³. Phonon drag and polarons are left out, and whether the crystal can be so doped or so heated isn't calculated.", "The remaining notes are on the crystal's structure and ground state.", "In our tests on compounds of Rh, Ir, Pd, Pt or Au with oxygen or a halogen, the gap in r²SCAN was typically 30 to 50% narrower than HSE06's, which may itself be too wide.", "With spin–orbit coupling a gap in r²SCAN is usually too narrow, so it needn't be nearer the real one than the gap without."], "caution": "Some of these results are doubtful; see the notes after them.", "values": {"net_doping_per_cm3": [1e+18, 1e+19, 1e+20, 1e+21], "seebeck_coefficient_microvolt_per_K": {"300 K": [-534, -337, -154, -56], "600 K": [-635, -438, -247, -98], "900 K": [-695, -497, -303, -129]}, "seebeck_coefficient_with_scattering_by_density_of_states_microvolt_per_K": {"300 K": [-479, -285, -115, -37], "600 K": [-570, -373, -183, -63], "900 K": [-629, -432, -239, -91]}, "seebeck_coefficient_by_axis_microvolt_per_K": {"a": {"300 K": [-532, -335, -150, -46], "600 K": [-622, -424, -233, -85], "900 K": [-678, -480, -286, -116]}, "c": {"300 K": [-808, -618, -452, -95], "600 K": [-827, -627, -414, -145], "900 K": [-809, -610, -406, -173]}}, "conductivity_over_relaxation_time_1e18_per_ohm_m_s": {"300 K": [0.066, 0.66, 6.4, 55], "600 K": [0.061, 0.61, 6.0, 53], "900 K": [0.057, 0.57, 5.6, 51]}, "conductivity_over_relaxation_time_by_axis_1e18_per_ohm_m_s": {"a": {"300 K": [0.098, 0.98, 9.5, 65], "600 K": [0.086, 0.85, 8.2, 63], "900 K": [0.074, 0.74, 7.2, 59]}, "c": {"300 K": [0.0016, 0.016, 0.26, 34], "600 K": [0.011, 0.12, 1.4, 34], "900 K": [0.022, 0.22, 2.4, 36]}}, "fermi_level_above_the_conduction_band_bottom_eV": {"300 K": [-0.09, -0.03, 0.04, 0.22], "600 K": [-0.25, -0.13, 0.0, 0.21], "900 K": [-0.43, -0.25, -0.06, 0.19]}, "conductivity_mass_in_electron_masses": {"300 K": [0.43, 0.43, 0.44, 0.51], "600 K": [0.46, 0.46, 0.47, 0.53], "900 K": [0.5, 0.5, 0.5, 0.55]}, "seebeck_mass_in_electron_masses": {"300 K": [1.4, 1.4, 1.4, 1.9], "600 K": [1.5, 1.5, 1.5, 1.8], "900 K": [1.6, 1.6, 1.6, 1.7]}, "highest_power_factor_over_relaxation_time_1e10_W_per_m_K2_s": {"300 K": 19, "600 K": 54, "900 K": 88}, "doping_at_that_power_factor_per_cm3": {"300 K": 7e+20, "600 K": 7e+20, "900 K": 8e+20}, "seebeck_coefficient_at_that_power_factor_microvolt_per_K": {"300 K": -69, "600 K": -122, "900 K": -148}, "with_a_coefficient_of_at_least_100_microvolt_per_K": {"highest_power_factor_over_relaxation_time_1e10_W_per_m_K2_s": {"300 K": 15}, "doping_at_that_power_factor_per_cm3": {"300 K": 1e+20}, "seebeck_coefficient_at_that_power_factor_microvolt_per_K": {"300 K": -138}}, "gap_of_these_bands_eV": 2.48}, "structure": {"cell": {"a": 5.528, "c": 7.913}, "sites": [["Sr", "4d", 0, 0.5, 0.25], ["Pt", "2a", 0, 0, 0], ["Ti", "2b", 0, 0, 0.5], ["O", "4e", 0, 0, 0.2531], ["O", "8h", 0.2193, 0.2879, 0]], "relaxed_in": "r²SCAN", "starting_structure": "a calculated one, made by putting other elements into a structure from the Materials Project or the Crystallography Open Database and relaxing it with the learned potential PET-OMat"}, "ground_state": {"method": "r²SCAN", "program": "dft", "energy_above_hull_meV_per_atom": 0, "magnetic_order": "none"}, "notes_on_the_results": {"notes": ["The bands are r²SCAN's, corrected by a fit to HSE06's own levels at 54 k-points. Near the edges the fit misses a point that is left out of it by about 1 meV, on average.", "The bands have a gap of 2.48 eV, against a gap of 1.25 eV in r²SCAN with spin–orbit coupling.", "Within 0.3 eV of their bottom, the conduction bands have minima at Γ (one valley) and at Γ (one valley, 0.19 eV higher).", "The values without an axis are for grains of all orientations side by side. It can conduct under 5% as well along c as it does at best, so the coefficient there is of little use.", "The highest power factor is sought among the dopings of 10¹⁷ to 10²¹ per cm³ that give the coefficient the carriers' own sign, and leave the Fermi level within 0.5 eV of the gap. At 300 K its coefficient is under 100 μV/K in size, so the carriers' own conduction of heat would leave a poor thermoelectric."]}, "run_times": {"this_property": ["r²SCAN+SOC single point with band energies, 5 runs (10 atoms, 4×4×4 k-mesh): from 10 s (bands at 48 k-points) to 18 s (bands at 94 k-points) on 16 vCPUs (AMD EPYC), summing to 75 s.", "r²SCAN+SOC single point with band energies (10 atoms, 4×4×4 k-mesh, bands at 6 k-points): 16 s on 4 vCPUs (Intel Xeon).", "Gaussian-process model of a hybrid's correction to the bands, 3 runs: 1 s each on 4 vCPUs (Intel Xeon), summing to 3 s.", "HSE06+SOC single point with band energies, 2 runs (10 atoms, 3×3×3 k-mesh, light settings): 35 s (bands at 20 k-points) and 52 s (bands at 28 k-points) on 16 vCPUs (AMD EPYC).", "BoltzTraP2, band interpolation and Boltzmann transport (10 atoms, 5 bands, 447 irreducible k-points): 7 s on 4 vCPUs (Intel Xeon).", "BoltzTraP2, band interpolation and search for valleys (10 atoms, 5 bands, 447 irreducible k-points): 3 s on 4 vCPUs (Intel Xeon).", "Together these used 45 vCPU-minutes."]}}